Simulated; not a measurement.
{"fragment": "CH3N(CH3)CHCN(CH3)CH3", "formula": "C6H13N2", "face": "Co(0001)", "about": "Part of a network of reactions for the thermal atomic layer deposition of Co on itself. The slab was cut from the crystal at rev-vdW-DF2's lattice (a = 2.478, c = 4.003 Å), and is 6.0 Å thick, with its lowest 50% of atoms held. It's a magnet in rev-vdW-DF2, with up to 1.7 μB on an atom, and the learned potentials that proposed its structures take no spin. In rev-vdW-DF2's tests of this slab with Cl, CO and an adatom, a finer k-mesh than the energies' moved an energy of adsorption by up to 0.02 eV (1.2%), a wider cell (where the site was the same) by 0.01 eV (0.7%), and more held layers by 0.02 eV (0.9%), where the percentages are of those energies' mean size. r²SCAN+rVV10 makes the clean slab a stronger magnet than rev-vdW-DF2 does (1.80 μB an atom against 1.67), and can stand apart on it: counted from CH₄ and H₂, it puts a C atom 0.67 eV higher, against at most 0.13 on the pure metals without spin.", "method": "Plane-wave PAW DFT. rev-vdW-DF2 made the structures and vibrations, from starts that learned potentials proposed, and r²SCAN+rVV10, optB88-vdW and RPBE are single points on those structures. optB88-vdW is close kin to rev-vdW-DF2, so their agreement shows little, and RPBE has no dispersion, so it binds large fragments too weakly. A star marks what is adsorbed. Each fragment is alone in its cell on a clean face, where a film that grows is crowded and rough. Energies are electronic, with no zero-point energy unless they say so. The slab is Co64, with its lowest 32 atoms held, in a cell of 0.85 nm² by 22.5 Å, with a dipole correction. Its k-mesh is 2×2 shifted for structures and 3×3 shifted for energies, which are extrapolated from a Gaussian smearing of 0.2 eV. Each energy had a search for lower electronic states. rev-vdW-DF2's also tested for a magnet, and the other methods have spin only where it found one. Free molecules and solids were relaxed in rev-vdW-DF2 too, in cells and meshes of their own, and each method has one cutoff for them and the slab. Atoms count as bonded within 1.22 times the sum of their covalent radii plus 0.1 Å, and hollows of different stacking aren't told apart. Wavenumbers are with the slab held still, so by the reduced mass the stretch of a bond to one of its atoms is too low, by up to about half where that atom is much the lighter.", "search": "The learned potential PET-MAD relaxed 112 starts, which were made by docking it at random sites. It then tried 96 changes to the lowest. Another learned potential relaxed 144 more starts. DFT relaxed 2 of the proposed structures.", "known_errors": ["Against 9 binding energies of H, O and small molecules on Ru, Rh and Ir, derived from measurements, the mean absolute error was 0.33 eV (29% of the mean size) in rev-vdW-DF2, 0.49 (43%) in r²SCAN+rVV10, 0.33 (29%) in optB88-vdW and 0.29 (25%) in RPBE. In rev-vdW-DF2, all of them were too strong. RPBE's error is mostly that of NH₃ and two alkanes, which it binds too weakly or not at all. In rev-vdW-DF2, 7 differences between them of over 0.2 eV (0.61 on average) were 25% off, and 100% had the right sign. So rev-vdW-DF2 missed our pass mark (0.2 eV and 25%, with differences under 50% off and 85% right in sign). Trends between faces are barely tested. No measured case had a halogen, a precursor or a large ligand, or was on Mo or a compound.", "A random 75 early fragments were searched again, about three times as hard and from another seed. In rev-vdW-DF2 that found a state over 0.1 eV lower (3% of a mean formation energy) in 6 of them, by at most 0.8 eV. The larger ones among them had had about 50 to 65 starts on PET-MAD, where later ones have 112."], "first_starts_that_became_something_else_on_PET-MAD": {"CH3N(CH3)CCN(CH3)CH3* + H*": 1}, "formation_energy_eV": {"reaction": "6 CH4(g) + 2 NH3(g) → CH3N(CH3)CHCN(CH3)CH3* + 8.5 H2(g)", "rev-vdW-DF2": 5.09, "r²SCAN+rVV10": 5.8, "optB88-vdW": 5.05, "RPBE": 8.57, "range": "3.52 eV, 57% of their mean size (0.75 eV without RPBE)", "signs": "agree"}, "in_rev-vdW-DF2": {"bonded": "N to 1 Co (×2); C to 3 Co; C to 1 Co", "bonds_to_the_slab_Å": {"N5–Co(s)": [2.06], "C10–Co(s)": [1.93, 2.06, 2.28], "C11–Co(s)": [2.08], "N13–Co(s)": [2.09]}, "own_bonds_Å": {"C1–N5": 1.48, "N5–C6": 1.48, "N5–C10": 1.46, "C10–C11": 1.42, "C11–N13": 1.47, "N13–C14": 1.48, "N13–C18": 1.49}, "bader_charge_e": -0.5, "bader_charges_e": {"C1": 0.3, "N5": -0.97, "C6": 0.29, "C10": -0.06, "C11": 0.13, "N13": -0.94, "C14": 0.29, "C18": 0.28}, "work_function_eV": {"clean": 5.21, "with_it": 3.46}, "d_band_centre_of_the_bonded_atoms_when_clean_eV": -1.39, "moment_of_the_cell_μB": {"clean": 106.89, "with_it": 105.25}, "largest_move_of_a_slab_atom_Å": 0.13, "wavenumbers_cm-1": "87 99 103 142 175 188 194 219 258 269 276 297 309 329 366 418 449 476 510 536 580 767 802 867 950 970 994 998 1070 1074 1128 1136 1140 1146 1193 1213 1232 1349 1367 1370 1391 1401 1404 1406 1416 1422 1427 1433 1437 1441 2864 2867 2877 2880 2927 2936 2959 2966 2986 2999 3000 3007 3025", "poses_and_their_eV_above_it_on_the_structures_mesh": [["N to 1 Co (×2); C to 3 Co; C to 1 Co", 0.0], ["N to 1 Co (×2); C to 2 Co; C to 1 Co", 0.52]], "structure_Å": "C1 0.00 0.00 2.84; H2 -0.71 -0.61 2.26; H3 -0.46 0.24 3.82; H4 0.93 -0.57 2.99; N5 0.31 1.24 2.10; C6 1.21 2.07 2.93; H7 0.76 2.27 3.93; H8 1.43 3.02 2.42; H9 2.16 1.52 3.06; C10 -0.88 1.89 1.55; C11 -1.30 3.15 2.07; H12 -0.73 3.67 2.85; N13 -2.74 3.42 2.16; C14 -2.96 4.74 2.80; H15 -2.64 4.70 3.86; H16 -4.03 5.00 2.75; H17 -2.38 5.51 2.28; C18 -3.46 2.40 2.97; H19 -4.53 2.63 2.95; H20 -3.29 1.41 2.53; H21 -3.09 2.42 4.01; Co(s) 0.70 1.14 0.09; Co(s) -1.84 1.12 0.06; Co(s) -0.59 3.35 0.12; Co(s) -3.11 3.34 0.10"}, "run_times": ["a search for a fragment's poses with the learned potential PET-MAD (85 atoms): 655 s on 16 vCPUs (AMD EPYC).", "relaxations with a learned potential, and not DFT (85 atoms): 10 s on one shared H100.", "rev-vdW-DF2 relaxation of a slab, 3 runs (64 to 85 atoms): 82 to 217 s each on 16 vCPUs (Intel Xeon).", "rev-vdW-DF2 single point on a slab, with a search for lower electronic states, 3 runs (64 to 85 atoms): 138 to 294 s each on 16 vCPUs (AMD EPYC, Intel Xeon).", "r²SCAN+rVV10 single point on a slab, with a search for lower electronic states, 2 runs (64 to 85 atoms): 241 to 485 s each on 16 vCPUs (AMD EPYC, Intel Xeon).", "optB88-vdW single point on a slab, with a search for lower electronic states, 2 runs (64 to 85 atoms): 277 to 343 s each on 16 vCPUs (Intel Xeon).", "RPBE single point on a slab, with a search for lower electronic states, 2 runs (64 to 85 atoms): 124 to 150 s each on 16 vCPUs (AMD EPYC).", "rev-vdW-DF2 force constants of an adsorbate by finite differences in the DFT code, 4 runs (85 atoms): 657 to 1,971 s each on 16 vCPUs (AMD EPYC, Intel Xeon)."]}